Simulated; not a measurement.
{"formula": "YOF", "space_group": "R-3m", "property": "point defect", "of": {"defect": "interstitial Ta"}, "method": {"name": "DD-RSH-CAM supercell at one k-point, with the atoms relaxed from where r²SCAN left them after a search in PBEsol, and corrected for its size, with r²SCAN's changes of energy in a larger supercell of 132 atoms", "program": "VASP 6.6.1, with our DFT code for the band gap and the permittivities, and pydefect 0.10.1 for the correction", "known_error": "Only four levels of V to Ni in semiconductors were checked, which were 0.5 eV from measured ones on average and up to 1.2; those tests had no larger supercell, no relaxation in the hybrid and no 4d or 5d guest. This method failed a later check on impurities of many sorts, though it would have passed without the cases in Ge. It missed 6 of 24 measured levels, and we allowed at most a fifth. With each missed one put at a band edge, it was off by 19% of the gap on average, and a guess of mid-gap by 28%. That leaves out 82 more, which it hadn't settled or hadn't been run for. Of the 17 in hosts other than Ge it missed 3, and was off by 14%, against that guess's 25%."}, "notes": ["Charges from +5 to +1 were calculated, in a supercell of 66 atoms whose images lie 10.0 Å apart. There, at one mean-value k-point, away from Γ, VASP relaxed 15 defect structures with PBEsol, and then, with r²SCAN, the best at each charge that the defect held. A relaxation stops, often at its first step in the second functional, once it is predicted to gain under 4 meV more in the first or 8 meV in the second, and that gain is counted. One that runs out of steps may have up to 50 meV left. The size correction (after Kumagai and Oba) uses a static permittivity of 11.7 to 12.5 by axis.", "Each charge's spin was chosen at a k-point that splits degenerate levels, and in PBEsol unless another came close there, so a higher one may be the true one. Only its likeliest places were calculated, so a lower one may have been missed. Only the nearest neighbours are listed, so longer bonds may be left out.", "In our tests on nine oxides of Zn, Cd or main-group metals, DD-RSH-CAM's gap was always wider than the measured one, by 0.7 eV on average. So this gap may be too wide, and levels may lie nearer one edge or both than is given.", "Spin–orbit coupling is left out, though it is strong in the 5d shell of Ta, so any level or spin that involves that shell is less sure.", "The remaining notes are on the crystal's structure and ground state.", "The gap in r²SCAN is typically 20 to 30% too narrow, by our tests."], "caution": "Some of these results are doubtful; see the notes after them.", "structure": {"cell": {"a": 3.797, "c": 18.905}, "sites": [["Y", "6c", 0, 0, 0.2415], ["O", "6c", 0, 0, 0.1213], ["F", "6c", 0, 0, 0.3696]], "relaxed_in": "r²SCAN", "starting_structure": "a measured one from the Crystallography Open Database"}, "values": {"host_band_gap_eV": 8.54, "stable_charges": [5, 3, 2, 1, 0], "further_charges_may_be_stable": true, "transition_levels": [{"charges": "+5/+3", "above_valence_band_eV": 3.73, "below_conduction_band_eV": 4.8}, {"charges": "+3/+2", "above_valence_band_eV": 4.98, "below_conduction_band_eV": 3.56}, {"charges": "+2/+1", "above_valence_band_eV": 5.36, "below_conduction_band_eV": 3.18}, {"charges": "+1/0", "above_valence_band_eV": null, "below_conduction_band_eV": null}]}, "ground_state": {"method": "r²SCAN", "program": "our DFT code", "energy_above_hull_meV_per_atom": 0, "magnetic_order": "none"}, "notes_on_the_results": {"notes": ["VASP then relaxed the perfect cell and five of the defect's structures in DD-RSH-CAM, on the same lattice. The perfect cell's atoms moved by up to 0.02 Å, which gained 0.03 eV, and the defect's structures were given the same moves beforehand. The valence-band top is the perfect cell's highest level, moved by r²SCAN's step from its k-point to the true top, and the gap of 8.5 eV is DD-RSH-CAM's by our DFT code. DD-RSH-CAM's share of exact exchange falls from 100% at short range to 31% at long range, which is the inverse of the crystal's electronic permittivity, and is half way between at 0.3 Å.", "With r²SCAN, VASP also relaxed the states that are stable or nearly so in a larger supercell, of 132 atoms whose images lie 12.8 Å apart, and corrected them likewise. That changed their energies by −0.60 eV at +5, −0.33 eV at +4, −0.30 eV at +3, −0.14 eV at +2 and −0.03 eV at +1. DD-RSH-CAM wasn't run in that cell, and its energies at those charges are given the same changes. A still larger cell might move a level by up to as much again, either way.", "As the Fermi level rises through the gap, the defect's charge goes from +5 to +3, then +2, then +1, then 0. (+5/+3) lies 3.73 eV above the valence-band top and 4.80 eV below the conduction-band bottom. It takes more than one electron at once (negative U), and there the charge +4 lies 0.23 eV higher. (+3/+2) lies 4.98 eV above the valence-band top and 3.56 eV below the conduction-band bottom. (+2/+1) lies 5.36 eV above the valence-band top and 3.18 eV below the conduction-band bottom. (+1/0) isn't settled: at a charge of 0, its electron might trap itself in so polar a crystal, and no distortion that would trap it was calculated. It isn't known whether the defect can turn negative.", "Counting from the valence-band top, the study from r²SCAN's energies, in HSE06's gap of 6.6 eV, has (+5/+3) at 2.41 eV; (+3/+2) at 3.56 eV; (+2/+1) at 3.90 eV; (+1/0) not settled. That puts (+5/+3) 4.24 eV, (+3/+2) 3.08 eV and (+2/+1) 2.74 eV below HSE06's conduction-band bottom.", "At a charge of +3, with two unpaired electrons and 74% of the atoms' spin on one Ta, it has 6 O at 2.19 Å and 2 F at 2.29 Å. At a charge of +2, with one unpaired electron and 68% of the atoms' spin on one Ta, it has 6 O at 2.23 Å and 2 F at 2.31 Å. At a charge of +1, it has 6 O at 2.27 Å and 2 F at 2.33 Å. At a charge of +5, it has 6 O at 1.98 Å.", "The defect's own relaxation in DD-RSH-CAM gained 0.18 eV at +5, 0.08 eV at +4, 0.04 eV at +3, 0.02 eV at +2 and 0.02 eV at +1.", "The following capture's numbers are only for information, and aren't settled, since one of its two states isn't counted as stable. At a charge of +5 the defect can capture an electron from the conduction-band bottom, which frees 4.57 eV. The atoms then move, by 6.5 amu^½ Å in mass-weighted distance, and give 1.58 eV to phonons, so the emission peaks at 2.99 eV. Of that relaxation, 0.54 eV is the correction for the cell's size, mostly for the ions' polarisation beyond it. The motion and its forces are only those within the cell. By the forces that set off that motion, the phonons' mean energy is 61 meV, and so the Huang–Rhys factor is 26. That makes the band 0.73 eV wide at half its height in the cold, and 0.80 eV at 300 K. The two states' parabolas cross 1.4 eV up, which is the classical barrier to capture without light. Any error in DD-RSH-CAM's gap passes into these energies. This capture is at the level (+5/+4), 3.96 eV above the valence-band top and 4.57 eV below the conduction-band bottom. That isn't among the levels above, since the state at a charge of +4 misses being stable by 0.23 eV where it comes nearest. In that state, with one unpaired electron and 73% of the atoms' spin on one Ta, it has 6 O at 2.01 to 2.11 Å and 1 F at 2.20 Å.", "Where Ta has a partly filled d or f shell, its levels are less sure, since its starting structures and spins come from semilocal functionals, and a hybrid too can misplace such a shell. At a charge of +5 the correction for the cell's size is 5.3 eV. It takes the charge as a point, and hasn't been tested here at so high a charge, so what rests on that state is less sure than usual.", "The functionals r²SCAN, HSE06 and DD-RSH-CAM agree that this defect can turn positive (a donor level), and that it is stable at a charge of +5, +3, +2, +1 and 0. A level counts here however deep it is, and needn't dope the crystal. Further charges may be stable in each. Of the levels that can be compared, (+5/+3) differs most: r²SCAN, HSE06 and DD-RSH-CAM put it 36%, 37% and 44% of the way up their gaps, and differ by 8% of the gap. Levels that aren't settled in r²SCAN, HSE06 or DD-RSH-CAM are left out of this comparison, and the functionals may differ more on those. These results aren't independent: each hybrid starts from r²SCAN's structures and spins and tries no other charge, and r²SCAN takes HSE06's band edges.", "Across a series of dopants between the atoms in this crystal, r²SCAN, HSE06 and DD-RSH-CAM mostly agree on the trend of the levels that all three give as values. Among 5 dopants, 20 pairs of those levels have the same charges and lie at least 5% of the gap apart in some functional, and all three put 18 of these pairs in the same order. That leaves out any level that one of them doesn't settle, on which they may agree less. On whether a dopant can turn positive, negative, both or neither anywhere in the gap, they agree for 5 of the 5 whose stable charges all three give."]}, "run_times": {"this_property": ["Our DFT code, r²SCAN DFPT permittivity and Born charges with their ground state (6 atoms, 108 k-points, further k-points of its own for the field's response): 13 s on 4 vCPUs (Intel Xeon Platinum 8375C).", "Our DFT code, RPA@r²SCAN dielectric matrix at one q-point with its ground state (6 atoms, 4 k-points, 706 empty bands, 150 eV screening cutoff): 6 s on 4 vCPUs (Intel Xeon).", "Our DFT code, DD-RSH-CAM single point (6 atoms, 64 k-points): 18 s on 16 vCPUs (AMD EPYC).", "Our DFT code, DD-RSH-CAM's screened stand-in single point with band energies (6 atoms, 64 k-points, bands at 4 k-points): 10 s on 16 vCPUs (AMD EPYC).", "Our DFT code, r²SCAN single point (6 atoms, 108 k-points): 3 s on 4 vCPUs (AMD EPYC).", "Our DFT code, HSE06 single point with band energies (6 atoms, 64 k-points, bands at 4 k-points): 24 s on 16 vCPUs (Intel Xeon).", "Our DFT code, r²SCAN single point with band energies (6 atoms, 256 k-points, bands at 4 k-points): 3 s on 4 vCPUs (AMD EPYC).", "Our DFT code, r²SCAN DFPT Γ-point phonons, permittivity and Born charges with their ground state (6 atoms, 108 k-points, further k-points of its own for the field's response): 9 s on 4 vCPUs (AMD EPYC).", "pydefect, finite-size charge corrections, 32 runs: 2 to 3 s each on 4 vCPUs, summing to 72 s.", "Its runs, timed or not, include those on the perfect crystal, and the semilocal search for the defect's structures."]}}